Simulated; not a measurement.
{"fragment": "cyclo[C(CHCH2)CHCHCHCH]", "formula": "C7H7", "face": "Mo(110)", "about": "Part of a network of reactions for the thermal atomic layer deposition of Mo on itself. The slab was cut from the crystal at rev-vdW-DF2's lattice (a = 3.149 Å), and is 6.7 Å thick, with its lowest 50% of atoms held. In rev-vdW-DF2's tests of this slab with Cl, CO and an adatom, a finer k-mesh than the energies' moved an energy of adsorption by up to 0.03 eV (1.5%), a wider cell (where the site was the same) by 0.02 eV (0.8%), and more held layers by 0.02 eV (0.9%), where the percentages are of those energies' mean size. ", "method": "Plane-wave PAW DFT. rev-vdW-DF2 made the structures and vibrations, from starts that learned potentials proposed, and r²SCAN+rVV10, optB88-vdW and RPBE are single points on those structures. optB88-vdW is close kin to rev-vdW-DF2, so their agreement shows little, and RPBE has no dispersion, so it binds large fragments too weakly. A star marks what is adsorbed. Each fragment is alone in its cell on a clean face, where a film that grows is crowded and rough. Energies are electronic, with no zero-point energy unless they say so. The slab is Mo64, with its lowest 32 atoms held, in a cell of 1.12 nm² by 22.5 Å, with a dipole correction. Its k-mesh is 2×2 shifted for structures and 3×3 for energies, which are extrapolated from a Gaussian smearing of 0.2 eV. Each energy had a search for lower electronic states. rev-vdW-DF2's also tested for a magnet, and the other methods have spin only where it found one. Free molecules and solids were relaxed in rev-vdW-DF2 too, in cells and meshes of their own, and each method has one cutoff for them and the slab. Atoms count as bonded within 1.22 times the sum of their covalent radii plus 0.1 Å, and hollows of different stacking aren't told apart. Wavenumbers are with the slab held still, so by the reduced mass the stretch of a bond to one of its atoms is too low, by up to about half where that atom is much the lighter.", "search": "The learned potential PET-MAD relaxed 112 starts, which were made by docking it at random sites. It then tried 96 changes to the lowest. Another learned potential relaxed 144 more starts. DFT relaxed 5 of the proposed structures.", "known_errors": ["Against 9 binding energies of H, O and small molecules on Ru, Rh and Ir, derived from measurements, the mean absolute error was 0.33 eV (29% of the mean size) in rev-vdW-DF2, 0.49 (43%) in r²SCAN+rVV10, 0.33 (29%) in optB88-vdW and 0.29 (25%) in RPBE. In rev-vdW-DF2, all of them were too strong. RPBE's error is mostly that of NH₃ and two alkanes, which it binds too weakly or not at all. In rev-vdW-DF2, 7 differences between them of over 0.2 eV (0.61 on average) were 25% off, and 100% had the right sign. So rev-vdW-DF2 missed our pass mark (0.2 eV and 25%, with differences under 50% off and 85% right in sign). Trends between faces are barely tested. No measured case had a halogen, a precursor or a large ligand, or was on Mo or a compound.", "A random 75 early fragments were searched again, about three times as hard and from another seed. In rev-vdW-DF2 that found a state over 0.1 eV lower (3% of a mean formation energy) in 6 of them, by at most 0.8 eV. The larger ones among them had had about 50 to 65 starts on PET-MAD, where later ones have 112."], "first_starts_that_became_something_else_on_PET-MAD": {"cyclo[C(CHCH2)CCHCHCH]* + H*": 7, "cyclo[C(CHCH2)CHCCHCH]* + H*": 2}, "formation_energy_eV": {"reaction": "7 CH4(g) → cyclo[C(CHCH2)CHCHCHCH]* + 10.5 H2(g)", "rev-vdW-DF2": 4.48, "r²SCAN+rVV10": 5.16, "optB88-vdW": 4.65, "RPBE": 7.13, "range": "2.65 eV, 49% of their mean size (0.68 eV without RPBE)", "signs": "agree"}, "in_rev-vdW-DF2": {"bonded": "C to 3 Mo; C to 1 Mo (×4); C to 2 Mo (×2)", "bonds_to_the_slab_Å": {"C1–Mo(s)": [2.35, 2.4, 2.51], "C4–Mo(s)": [2.2], "C6–Mo(s)": [2.52], "C7–Mo(s)": [2.2], "C9–Mo(s)": [2.39, 2.58], "C11–Mo(s)": [2.48, 2.53], "C13–Mo(s)": [2.24]}, "own_bonds_Å": {"C1–C4": 1.48, "C4–C6": 1.43, "C6–C7": 1.46, "C7–C9": 1.46, "C9–C11": 1.47, "C6–C13": 1.47, "C11–C13": 1.46}, "bader_charge_e": -1.34, "bader_charges_e": {"C1": -0.41, "C4": -0.18, "C6": -0.11, "C7": -0.21, "C9": -0.23, "C11": -0.23, "C13": -0.21}, "work_function_eV": {"clean": 4.84, "with_it": 4.09}, "d_band_centre_of_the_bonded_atoms_when_clean_eV": -0.21, "largest_move_of_a_slab_atom_Å": 0.12, "wavenumbers_cm-1": "124 144 157 228 285 310 335 354 476 493 556 573 606 653 660 693 727 734 755 857 872 921 959 1008 1016 1033 1090 1137 1183 1237 1264 1275 1281 1311 1408 2582 2723 3060 3066 3075 3080 3089", "poses_and_their_eV_above_it_on_the_structures_mesh": [["C to 3 Mo; C to 1 Mo (×4); C to 2 Mo (×2)", 0.0], ["C to 3 Mo; H to 1 Mo; C to 2 Mo (×3); C to 1 Mo (×3)", 0.1], ["C to 2 Mo (×5); C to 1 Mo (×2)", 0.1], ["C to 3 Mo (×2); C to 1 Mo (×4); C to 2 Mo", 0.14]], "structure_Å": "C1 0.00 0.00 1.80; H2 -0.80 0.69 2.18; H3 1.00 0.45 2.12; C4 -0.23 -1.38 2.27; H5 -1.16 -1.62 2.80; C6 0.84 -2.33 2.25; C7 2.25 -1.96 2.27; H8 2.62 -1.09 2.82; C9 3.01 -3.20 2.17; H10 4.01 -3.29 2.59; C11 2.07 -4.33 2.19; H12 2.33 -5.30 2.62; C13 0.71 -3.79 2.28; H14 -0.09 -4.30 2.83; Mo(s) -0.27 -1.66 0.09; Mo(s) -1.21 0.91 0.01; Mo(s) 1.58 0.83 0.04; Mo(s) 2.54 -1.74 0.10; Mo(s) 3.38 -4.31 0.08; Mo(s) 0.64 -4.27 0.10"}, "run_times": ["a search for a fragment's poses with the learned potential PET-MAD (78 atoms): 414 s on 16 vCPUs (AMD EPYC).", "relaxations with a learned potential, and not DFT (78 atoms): 21 s on one shared H100.", "rev-vdW-DF2 relaxation of a slab, 6 runs (64 to 78 atoms): 29 to 262 s each on 16 vCPUs (AMD EPYC, Intel Xeon).", "rev-vdW-DF2 single point on a slab, with a search for lower electronic states, 4 runs (64 to 78 atoms): 19 to 334 s each on 16 vCPUs (AMD EPYC).", "r²SCAN+rVV10 single point on a slab, with a search for lower electronic states, 2 runs (64 to 78 atoms): 123 to 141 s each on 16 vCPUs (AMD EPYC).", "optB88-vdW single point on a slab, with a search for lower electronic states, 2 runs (64 to 78 atoms): 37 to 92 s each on 16 vCPUs (AMD EPYC).", "RPBE single point on a slab, with a search for lower electronic states, 2 runs (64 to 78 atoms): 32 to 57 s each on 16 vCPUs (AMD EPYC, Intel Xeon).", "rev-vdW-DF2 force constants of an adsorbate by finite differences in the DFT code, 3 runs (78 atoms): 483 to 974 s each on 16 vCPUs (AMD EPYC)."]}